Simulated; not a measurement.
{"formula": "Ti2Ta2C3", "space_group": "C2/m", "property": "barrier to an atom's migration", "of": {"atom": "C", "mechanism": "vacancy", "path": "the easiest"}, "method": {"name": "r²SCAN in a supercell, on paths from nudged elastic bands in the learned potential PET-MAD", "program": "The DFT code, with UPET 0.3.1 and ASE 3.30 for the paths", "known_error": ""}, "notes": ["The barrier is the least energy, above the lowest form of one isolated vacancy, at which the hops that were found join into an endless path. The energy to make the vacancy, its binding to other defects, and zero-point motion are left out.", "The supercell has 63 atoms and repeats every 9.4 Å, with the crystal's lattice held. The vacancy is neutral, since the crystal is a metal.", "The potential's own figures come from structures that the learned potential PET-MAD relaxed and DFT didn't. The potential was trained on r²SCAN.", "An element's sites are numbered in the order in which the structure lists them.", "The search follows a limited number of forms and hops, and can miss a lower path.", "Fixed settings of the search for hops, unless a run says otherwise: BFGS relaxes the defect's forms to 0.015 eV/Å or for 150 steps, whichever comes first. Each hop is first relaxed halfway along, in up to 5 of the roomiest ways past the atoms in between. Only hops that may bear on a barrier, and a few more, get a band, by one of those ways. Another way gets one only if its middle lies below that band's top, so a lower way can be missed. A band starts with 5 to 9 images between its ends, and has springs of 1 eV/Å² and the improved tangent. FIRE moves it to 0.3 eV/Å or for 25 steps, and then, with its top image climbing and looser limits for the others, to 0.04 eV/Å or for 80 steps. A band that passes a resting place is split there. A top image that hasn't settled is then moved on its own, by BFGS. A hop is given up if its ends relax to other places, if over 0.12 eV/Å is left on its top image, or if an atom jumps over 2.2 Å between images. In a larger cell BFGS relaxes each form and saddle to 0.01 eV/Å or for 110 steps, with a saddle kept from moving along its unstable mode, or along its band if none is found. It counts as lost there if its fastest atom's distance to one of its 4 nearest neighbours changes by over 0.3 Å. Any band still running 120 minutes into the search is stopped, and so is any relaxation at 180 minutes.", "Fixed settings of the denser bands in PET-MAD: up to 12 hops that still have no saddle, and may decide the easiest path or the barrier that was asked for, get such bands from two starts, and keep the lower. Those have 7 to 35 images between their ends, whatever number the run has set, and springs of 5 eV/Å². FIRE moves them whole for up to 250 steps, and only then do their top images climb, by BFGS. They are given up 220 minutes into the search, and in this potential the search's other two limits on time are 180 minutes longer than usual.", "Fixed settings of DFT's correction of a hop: it takes up to 10 quasi-Newton steps, which start from the potential's force constants and move no atom over 0.2 Å. They end once the next is predicted to change the energy by under 0.02 eV, or 0.06 after the last that is allowed, and that change is added. A saddle whose first forces reach 0.15 eV/Å (rms) is also tested by a step off it, if any step is left.", "The values leave out spin–orbit coupling."], "caution": "Some of these results are doubtful; see the notes after them.", "structure": {"cell": {"a": 10.37, "b": 3.117, "c": 5.326, "beta": 101.69}, "sites": [["Ti", "4i", 0.1375, 0, 0.3663], ["Ta", "4i", 0.377, 0, 0.1182], ["C", "2a", 0, 0, 0], ["C", "4i", 0.2496, 0, 0.7477]], "relaxed_in": "r²SCAN", "starting_structure": "a calculated one from the Alexandria database"}, "values": {"barrier_eV": 4.23, "path_crosses_the_crystal": "in the ab plane", "hops_calculated_in_DFT": [{"between": "C1 and C2", "length_Å": 3.15, "direction": "along [1 0 −1]", "saddle_above_the_lowest_form_eV": 3.66}, {"between": "C1 and C2", "length_Å": 3.09, "direction": "along ⟨121⟩", "saddle_above_the_lowest_form_eV": 4.23}, {"between": "C1 and C1", "length_Å": 3.12, "direction": "along b", "saddle_above_the_lowest_form_eV": 4.46}, {"between": "C1 and C2", "length_Å": 4.43, "saddle_above_the_lowest_form_eV": 4.51}, {"between": "C2 and C2", "length_Å": 3.12, "direction": "along b", "saddle_above_the_lowest_form_eV": 4.52}, {"between": "C1 and C2", "length_Å": 4.29, "direction": "in the ac plane", "saddle_above_the_lowest_form_eV": 4.53}, {"between": "C2 and C2", "length_Å": 3.07, "direction": "along ⟨011⟩", "saddle_above_the_lowest_form_eV": 4.98}], "neighbours_of_the_moving_atom": {"at_the_limiting_saddle": "1 Ti at 1.88 Å and 2 Ta at 1.99 to 2.27 Å", "nearest_other_atom_there": "Ti at 2.28 Å", "nearest_Ti_there_had_they_not_moved": "1.52 Å", "nearest_Ti_when_it_is_on_its_lattice_site": "3 at 2.12 Å"}, "by_the_learned_potential_alone": {"barrier_without_size_correction_eV": 3.71, "energies_along_the_limiting_hop_without_size_correction_eV": [0.0, 0.43, 1.75, 2.86, 3.47, 3.71, 3.16, 1.47, 0.6], "limiting_hop_bows_by_Å": 0.4}}, "ground_state": {"method": "r²SCAN", "program": "dft", "energy_above_hull_meV_per_atom": 21, "magnetic_order": "none"}, "notes_on_the_results": {"notes": ["As the potential relaxes it in this supercell, without DFT, the vacancy is lowest at C1. It is 0.60 eV higher at C2.", "The barrier isn't corrected for the strain between the defect and its periodic copies, which is often worth 0.1 eV. The potential's correction, from a cell of 315 atoms (16.0 Å), wasn't applied, since not every form and saddle could be followed into that cell. With the larger cell's energies, the potential's own barrier would go from 3.71 to 3.61 eV. No elastic band was run there, and its forms and saddles were only relaxed again, so one of them may have turned into another.", "On the potential's vacancy and saddle, r²SCAN found forces of 0.18 eV/Å (rms). Relaxing them in r²SCAN moved atoms by up to 0.08 Å. That took 1 step for the vacancy and 1 step for the saddle.", "Of 8 candidate hops, the potential has a finished band for each. With no correction for the cell's size, it has the limiting hop's top at 3.71 eV. The lowest hop that this calculation left to the potential is one from C2 to C2, of 3.11 Å along ⟨011⟩, with its top at 4.46 eV.", "Joining hops into one network in all three directions takes 4.53 eV, by a calculation that rests partly on structures which only the potential relaxed. As the potential relaxes it, the path of the 4.53 eV hop bows 2.2 Å, so there may be other ways between its ends, which weren't followed.", "The potential's own barrier is rough, as any over 3 eV is, since a potential learns few cells that are so squeezed.", "In the supercell the potential has 3.90 eV for the saddle that limits its own easiest path, and on the same structures, with no atom moved, a second potential, PET-OMat, has 4.20 eV."]}, "run_times": {"this_property": ["The learned potential PET-MAD, relaxations and nudged elastic bands for a vacancy's hops, then single points of the smaller cell in PET-OMat (62 atoms, at least 8 paths, minima and saddles relaxed again with 314 atoms): 34 min on 16 vCPUs (AMD EPYC).", "The learned potential PET-MAD, finite-difference Hessian to precondition DFT's steps, 8 runs (62 atoms): 61 to 80 s each on 4 vCPUs (AMD EPYC), summing to 9.6 min.", "r²SCAN single point, 27 runs (62 atoms, 72 k-points): 26 s to 1.9 min each on 16 vCPUs (AMD EPYC), summing to 36 min.", "Together these used 19 vCPU-hours."]}}